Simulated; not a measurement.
{"formula": "CoZr2S4", "space_group": "Cm", "property": "relaxed structure and formation energy", "method": {"name": "r²SCAN", "program": "dft", "known_error": "On compounds other than oxides and halides in our tests, it missed measured formation enthalpies by 0.06 eV per atom and volumes by 1.6% on average. Its competing phases and elements may have used one too. Put on one zero, their energies agreed within 0.13 meV per atom in nine of ten, but about one magnetic run in fifty ended in another state."}, "notes": ["A learned potential took the relaxation's first steps, and DFT finished it. No distortion of lower symmetry was looked for, except any that an order of spins or orbitals brings, so the crystal may be unstable against one.", "The hull is built from a list of measured and predicted phases of these elements, in the same method. Most of those were relaxed by a learned potential and then loosely by DFT, which in a few left the potential's cell as it was.", "In our tests the cohesive energies of 22 transition metals missed by 0.4 eV per atom on average, and a compound carries its elements' errors in proportion.", "A label such as Zr1 counts that element's sites, in the structure's order.", "The relaxed crystal is itself among the listed phases, one from the Materials Project.", "r²SCAN's large moments can open a gap in a chalcogenide or pnictide of Fe, Co or Ni that is really a metal, as FeSe is, though a real gap may also be over twice as wide.", "r²SCAN can choose the wrong magnetic order, or give one to a crystal that really has none.", "r²SCAN puts the magnetic metals Cr, Fe and Co too low in energy beside many of their compounds, so this crystal's energy above the hull may be too high."], "caution": "Some of these results are doubtful; see the notes after them.", "values": {"formation_energy_eV_per_atom": -1.494, "energy_above_hull_meV_per_atom": 43, "cohesive_energy_eV_per_atom": 5.48, "band_gap_eV": 0.17, "gap_is_direct": false, "least_direct_gap_eV": 0.37, "density_g_per_cm3": 4.51, "volume_Å3_per_atom": 19.44, "magnetic_order": "ferromagnetic", "kind_of_order_is_decided_in_this_method": false, "net_moment_μB_per_formula_unit": 1.0, "dimensions_of_bonding": 3, "is_polar": true, "nearest_neighbours_Å": {"Co–S": 2.18, "Zr–S": 2.54}, "neighbours": {"Co": "4 S (2 at 2.18, 1 at 2.24 and 1 at 2.31 Å) and 3 Zr at 2.93 Å [CoS₄ tetrahedron, angles 103 to 115°]", "Zr1": "6 S at 2.54 to 2.61 Å and 1 Co at 2.93 Å [ZrS₆ octahedron]", "Zr2": "6 S (3 at 2.58, 2 at 2.60 and 1 at 2.65 Å) and 2 Co at 2.93 Å [ZrS₆ octahedron]", "S1 and S4": "1 Co at 2.24 to 2.31 Å and 3 Zr at 2.57 to 2.65 Å", "S2": "3 Zr (1 at 2.54 and 2 at 2.58 Å)", "S3": "2 Co at 2.18 Å (115° apart) and 3 Zr (1 at 2.58 and 2 at 2.61 Å)"}, "shortest_distances_of_other_pairs_Å": {"Zr–Zr": 3.58, "Co–Co": 3.67}, "lowest_mixture_of_other_formulas": [{"formula": "ZrS2", "space_group": "P-3m1", "share_of_atoms": 0.857, "formation_energy_eV_per_atom": -1.793, "structure_is_from": "the Materials Project"}, {"formula": "Co", "share_of_atoms": 0.143}], "energy_above_that_mixture_meV_per_atom": 43}, "structure": {"cell": {"a": 13.263, "b": 3.669, "c": 6.32, "beta": 117.77}, "sites": [["Co", "2a", 0, 0, 0], ["Zr", "2a", 0.1778, 0, 0.4995], ["Zr", "2a", 0.6751, 0, 0.0109], ["S", "2a", 0.0517, 0, 0.7096], ["S", "2a", 0.3036, 0, 0.2956], ["S", "2a", 0.5441, 0, 0.2108], ["S", "2a", 0.8033, 0, 0.7916]], "relaxed_in": "r²SCAN", "before_relaxation": {"source": "a calculated one from the Materials Project", "space_group": "Cm", "cell": {"a": 13.242, "b": 3.66, "c": 6.326, "beta": 118.06}, "sites": [["Co", "2a", 0, 0, 0], ["Zr", "2a", 0.1763, 0, 0.4955], ["Zr", "2a", 0.6745, 0, 0.0088], ["S", "2a", 0.0502, 0, 0.7061], ["S", "2a", 0.3035, 0, 0.2946], ["S", "2a", 0.5419, 0, 0.2052], ["S", "2a", 0.8026, 0, 0.7898]]}}, "notes_on_the_results": {"notes": ["Through its 4 S, Co shares edges with 3 Zr, and corners with 2 Co (Co–S–Co 115°) and 6 Zr. Through its 6 S, Zr1 shares edges with 1 Co and 6 Zr, and corners with 5 Co. Through its 6 S, Zr2 shares edges with 2 Co and 6 Zr, and a corner with 1 Co.", "The formation energy is relative to ferromagnetic fcc Co (lower in r²SCAN than its usual form), ω-Zr (lower in r²SCAN than its usual form) and orthorhombic S₈.", "Another structure of this formula, one built by analogy with a form of CoTi₂S₄, in space group C2/m, lies 4 meV per atom below the crystal, which counts as a tie, and its volume is about 4% smaller.", "The magnetic order is undecided, since an order that lay near or below parallel spins in rougher runs has no final run on this structure.", "A distortion to a lower symmetry strains the crystal by up to 0.3% and shifts atoms by up to 0.07 Å, which is averaged out in the structure that is given. Before that averaging, half of Co has 4 S at 2.17 to 2.30 Å and half has 4 S at 2.14 to 2.33 Å.", "The band gap runs from the top of the valence bands in the minority spin to the bottom of the conduction bands in the other. Its gap is called direct or indirect in the zone of the magnetic cell, which is twice as large as the crystal's primitive cell and folds its bands."]}, "run_times": {"relaxation_and_ground_state": ["r²SCAN single point, 2 runs (7 atoms): 16 s (64 k-points, spin-polarised) and 22 s (384 k-points, light settings) on 4 vCPUs (AMD EPYC).", "r²SCAN single point, 27 runs (spin-polarised): from 9 s (7 atoms, 432 k-points, light settings) to 2.8 min (28 atoms, 140 k-points, light settings) on 16 vCPUs (AMD EPYC), summing to 16 min.", "r²SCAN relaxation, 7 runs (spin-polarised): from 27 s (7 atoms, 288 k-points, 6 steps) to 4.0 min (28 atoms, 40 k-points, 7 steps) on 16 vCPUs (AMD EPYC), summing to 14 min.", "r²SCAN single point with band energies, 2 runs (14 atoms, 180 k-points, spin-polarised): 61 s (bands at 260 k-points) and 72 s (bands at 37 k-points) on 16 vCPUs (AMD EPYC).", "Together these used 8.6 vCPU-hours."]}}